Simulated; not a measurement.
{"formula": "C18H17N3OS", "space_group": "P-1", "property": "effective masses", "method": {"name": "r²SCAN+rVV10 without spin–orbit coupling or phonons, as the bare bands' conductivity masses, averaged over each edge's carriers at 300 K", "program": "The DFT code and BoltzTraP2 26.3.1"}, "notes": ["A carrier's mass is the harmonic mean over directions.", "The distance to the next band is the least at one k-point, among the states within 0.1 eV of the edge.", "Values are capped at 50 mₑ. A heavier mass is only rough, and the interpolation's noise can make it far too light.", "Coordinates of k are in the reciprocal axes of the conventional cell.", "The remaining notes are on the crystal's structure and ground state.", "In a crystal of molecules, the gap in r²SCAN+rVV10 was typically 35 to 45% narrower than by G₀W₀ in our tests."], "structure": {"cell": {"a": 8.387, "b": 8.935, "c": 10.614, "alpha": 85.19, "beta": 71.49, "gamma": 79.34}, "sites": [["C", "2i", 0.0064, 0.2853, 0.0272], ["C", "2i", 0.0872, 0.2357, 0.1345], ["C", "2i", 0.0914, 0.0878, 0.1876], ["C", "2i", 0.1464, 0.8916, 0.3555], ["C", "2i", 0.1562, 0.0431, 0.2937], ["C", "2i", 0.1558, 0.3387, 0.186], ["C", "2i", 0.1667, 0.6597, 0.48], ["C", "2i", 0.226, 0.1476, 0.3424], ["C", "2i", 0.2269, 0.2941, 0.2878], ["C", "2i", 0.3134, 0.5321, 0.6283], ["C", "2i", 0.3041, 0.255, 0.6938], ["C", "2i", 0.3123, 0.9748, 0.7465], ["C", "2i", 0.3476, 0.3939, 0.7086], ["C", "2i", 0.3513, 0.1262, 0.7659], ["C", "2i", 0.4095, 0.7139, 0.0401], ["C", "2i", 0.4394, 0.4047, 0.796], ["C", "2i", 0.4413, 0.1401, 0.8531], ["C", "2i", 0.4875, 0.278, 0.869], ["H", "2i", 0.0012, 0.8116, 0.0255], ["H", "2i", 0.0406, 0.0056, 0.1484], ["H", "2i", 0.078, 0.3614, 0.9543], ["H", "2i", 0.1237, 0.6534, 0.9302], ["H", "2i", 0.1164, 0.458, 0.5763], ["H", "2i", 0.1527, 0.4548, 0.1462], ["H", "2i", 0.2182, 0.9872, 0.6939], ["H", "2i", 0.2762, 0.1155, 0.4251], ["H", "2i", 0.2349, 0.2439, 0.6255], ["H", "2i", 0.2814, 0.3741, 0.3263], ["H", "2i", 0.2916, 0.7969, 0.0676], ["H", "2i", 0.264, 0.915, 0.8413], ["H", "2i", 0.375, 0.6012, 0.0448], ["H", "2i", 0.4263, 0.9001, 0.689], ["H", "2i", 0.4745, 0.5135, 0.8041], ["H", "2i", 0.48, 0.7392, 0.9369], ["H", "2i", 0.4801, 0.0392, 0.9077], ["O", "2i", 0.3889, 0.64, 0.6193], ["N", "2i", 0.055, 0.7979, 0.3348], ["N", "2i", 0.0655, 0.6645, 0.4064], ["N", "2i", 0.1966, 0.5372, 0.5607], ["S", "2i", 0.2575, 0.8206, 0.4664]], "relaxed_in": "r²SCAN+rVV10", "starting_structure": "a measured one from the Crystallography Open Database"}, "values": {"electron_mass_mₑ": 3.3, "electron_masses_by_direction_mₑ": {"at 4° from [01−1]": 1.4, "at 11° from [1−1−1]": 6.7, "at 21° from [110]": 26}, "electron_density_of_states_mass_mₑ": 4.5, "effective_density_of_conduction_states_at_300_K_per_cm3": 2.4e+20, "conduction_bottom_at": "zone-boundary point k = (0, 0, 0.5)", "distance_to_the_next_conduction_band_eV": 0.13, "hole_mass_mₑ": 12, "hole_masses_by_direction_mₑ": {"at 21° from [01−1]": 5.0, "at 16° from [10−1]": 20, "at 12° from [111]": "over 50"}, "hole_density_of_states_mass_mₑ": 11, "effective_density_of_valence_states_at_300_K_per_cm3": 9e+20, "valence_top_at": "zone-boundary point k = (0, 0.5, 0.5)", "distance_to_the_next_valence_band_eV": 0.11}, "ground_state": {"method": "r²SCAN+rVV10", "program": "dft", "energy_above_hull_meV_per_atom": 183, "magnetic_order": "none"}, "notes_on_the_results": {"notes": ["Holes, whose edge lies at the zone-boundary point k = (0, 0.5, 0.5): 4.96 mₑ at 21° from [01−1], 20.3 at 16° from [10−1] and 440 at 12° from [111], with a harmonic mean of 11.8. Their density-of-states mass, with all bands and valleys, is 10.9 mₑ. At the edge's own wavevector, the next band lies 0.19 eV lower. Among the states within 0.1 eV of the edge, that vertical distance falls to about 0.11 eV.", "The remaining notes are on the crystal's structure and ground state.", "Its volume ends 8% smaller than in the measured structure from which it began. The calculation leaves out thermal and zero-point expansion."], "on_the_method": {"known_error": "We have no test on crystals of molecules or on bands as narrow as its electrons' and holes', whose masses depend strongly on the functional, and whose real carriers often hop as small polarons."}}, "run_times": {"this_property": ["r²SCAN+rVV10 single point with band energies, 6 runs (80 atoms, 18 k-points): from 9 s (bands at 1 k-point) to 2.1 min (bands at 320 k-points) on 16 vCPUs, summing to 6.9 min.", "BoltzTraP2, band interpolation and Boltzmann transport (80 atoms, 5 bands, 550 irreducible k-points): 5 s on 4 vCPUs (AMD EPYC).", "Together these used 1.9 vCPU-hours."]}}